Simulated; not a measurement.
{"material": "YSe on AlN(10-10)", "family": "contacts to nitride semiconductors", "design": {"semiconductor": "AlN", "face": "(10-10)", "contact": "YSe"}, "name": "YSe on AlN(10-10)", "semiconductor": "AlN", "semiconductor_face": "(10-10)", "contact": "YSe", "contact_structure": "relaxed from COD 1538958", "contact_space_group": "Fm-3m", "spin": "none, so any magnetic order is left out", "terminating_element": null, "segregated_element": null, "method": "Periodic cells of alternating semiconductor and contact, each with two interfaces and its own orientation of the contact, which takes the strain. The learned potential PET-MAD chose each cell's endings and arrangement. Our DFT code then relaxed all but the semiconductor's middle in r²SCAN (PAW, 480 eV). A barrier joins r²SCAN's Fermi level to the bulk's HSE06 band edges through the electrostatic potential in that middle, with spin–orbit coupling in the valence edge. It and the interface energy are means of the cell's two interfaces. The interface energy is against the bulk semiconductor and the strained contact, whose strain energy is the learned potential's, at the chemical potentials given, which are in the middle of any range that is left free, and against the pure element for any added atoms. That with no reservoir has each cell at the potentials that favour it least, of those that the two crystals allow. A relaxation has settled once its forces are under 0.12 eV/Å and the next step promises under 0.03 eV, or once they are under 0.35 eV/Å and two steps have gained under 0.03 eV.", "check_against_measurements": {"summary": "This method failed its comparison with measurements on such contacts. Against published electron barriers of 13 contacts on GaN and AlN, it was 1.16 eV off (root mean square), though studies of n-type and p-type layers differ by more than that among themselves. Within one study, the difference between two contacts was 1.00 eV off, which is worse than the 0.42 eV of predicting none. AlGaN₂, BN, most compounds and interface energies are unchecked. That comparison came before the search was made to favour stoichiometric faces, and a rerun of most of its cases was still worse than predicting none. The calculated gaps of GaN and AlN are 3.15 and 5.61 eV, against a measured 3.43 (Liu et al., MRS Proceedings) and 6.02 (Physical Review B 82, 075208, 2010). So these values are this method's, and aren't known to be a real contact's.", "properties": {}}, "notes": ["with one cell, the barrier is that of the arrangement found, and another search could give a different one", "every interface is clean and at 0 K; the search lets the outer 3 to 4 Å of each crystal mix, which for a reactive metal can take up most or all of the contact, as that may be only 11 Å thick", "the search is short and can miss the lowest arrangement, and the barriers have no image lowering or band bending", "the k-mesh is shifted to leave out the zone's centre, so states at a band's very edge aren't sampled; a negative barrier means that the Fermi level lies in the band, and its size is rough", "VASP supplied the band edges' small steps from the k-mesh to the true extrema, and the spin–orbit shift", "in choosing the cells, any more or less N than a stoichiometric face has was priced at whichever end of the semiconductor's range of chemical potentials favours it least"], "electron_barrier_eV": 1.7, "hole_barrier_eV": 3.91, "hse06_band_gap_eV": 5.61, "interface_energy_J_per_m2": 1.49, "interface_energy_with_no_reservoir_J_per_m2": 2.54, "values_are": "means over the cells", "cells_without_a_result": 0, "barrier_standard_error_eV": 0.27, "barrier_standard_error_is": "from the 0.27 eV by which such a contact's cells usually scatter", "chemical_potentials_against_the_elements_eV": {"Al": -1.63, "N": -1.63, "Y": -2.03, "Se": -2.03}, "cells": [{"contact_face": "(110)", "contact_strains_percent": [5.8, -6.6], "area_angstrom2": 46.3, "formula": "Al54N54Se16Y13", "electron_barrier_eV": 1.7, "hole_barrier_eV": 3.91, "interface_energy_J_per_m2": 1.49, "rough_electron_barriers_at_the_semiconductors_upper_and_lower_faces_from_the_field_in_its_middle_eV": [1.49, 1.91], "k_mesh": [6, 4, 1], "largest_force_eV_per_angstrom": 0.144, "relaxation_settled": true, "thickest_mixed_layer_angstrom": 0.0, "contact_atoms": 29, "contact_atoms_over_3.6_angstrom_from_the_semiconductors": 20, "structure_from_the_learned_potential": {"lattice_angstrom": [[3.106, 4.974, 0.0], [-6.212, 4.974, 0.0], [-0.973, -1.26, 41.333]], "species": ["Se", "Se", "Y", "Se", "Se", "Y", "Se", "Y", "N", "N", "Al", "Al", "N", "Al", "Al", "N", "Al", "N", "N", "Al", "N", "N", "Al", "Al", "Al", "N", "N", "N", "N", "Al", "Al", "Al", "Al", "N", "Al", "N", "Al", "N", "Al", "N", "Al", "N", "Al", "N", "Al", "N", "Al", "N", "Al", "N", "Al", "N", "Al", "N", "Al", "N", "Al", "N", "Al", "N", "Al", "N", "Al", "N", "Al", "N", "Al", "N", "Al", "N", "Al", "N", "Al", "N", "Al", "N", "Al", "N", "Al", "N", "Al", "N", "Al", "N", "Al", "N", "Al", "N", "Al", "N", "Al", "N", "Al", "Al", "Al", "N", "N", "N", "Al", "N", "Al", "Al", "N", "N", "Al", "N", "Al", "N", "Al", "N", "Al", "Al", "N", "N", "Al", "N", "Y", "Se", "Y", "Se", "Se", "Se", "Y", "Se", "Y", "Y", "Y", "Se", "Se", "Y", "Y", "Se", "Se", "Y", "Y", "Se", "Se"], "cartesian_positions_angstrom": [[-3.999, 6.497, -16.384], [-1.195, 3.48, -16.406], [0.062, 6.119, -16.254], [-0.928, 8.0, -14.598], [0.37, 4.867, -13.627], [-3.538, 7.92, -13.666], [-5.692, 5.784, -13.475], [-1.549, 2.728, -13.122], [-3.153, 8.067, -11.369], [-3.02, 3.064, -11.24], [-6.181, 4.986, -11.199], [0.024, 4.881, -11.126], [-0.103, 3.053, -11.146], [-3.101, 4.844, -10.903], [-1.568, 7.485, -10.452], [-1.535, 5.596, -10.371], [1.526, 2.505, -10.38], [1.562, 5.548, -10.327], [-4.65, 5.563, -10.297], [-1.557, 2.462, -10.187], [-1.558, 8.043, -8.601], [1.553, 3.065, -8.56], [1.559, 4.949, -8.488], [-1.535, 4.994, -8.472], [-4.674, 4.966, -8.472], [-1.562, 3.102, -8.462], [-3.105, 5.567, -7.635], [0.012, 5.577, -7.628], [-0.007, 0.595, -7.621], [-3.106, 7.466, -7.646], [-0.022, 7.476, -7.611], [0.012, 2.494, -7.604], [-3.106, 4.986, -5.811], [-3.115, 3.089, -5.836], [-0.001, 0.006, -5.808], [-3.104, 8.056, -5.855], [0.002, 4.986, -5.808], [0.005, 3.09, -5.834], [-1.553, 7.475, -4.931], [-1.553, 5.576, -4.931], [1.553, 2.501, -4.931], [-4.659, 5.576, -4.931], [-1.553, 2.501, -4.931], [1.553, 5.576, -4.931], [-1.553, 4.988, -3.138], [-1.553, 3.089, -3.138], [-4.659, 4.988, -3.138], [-1.553, 8.062, -3.138], [1.553, 4.988, -3.138], [1.553, 3.089, -3.138], [-3.106, 2.501, -2.242], [0.0, 5.576, -2.242], [-3.106, 7.475, -2.242], [-3.106, 5.576, -2.242], [0.0, 2.501, -2.242], [0.0, 0.602, -2.242], [0.0, 4.988, -0.448], [0.0, 3.089, -0.448], [-3.106, 4.988, -0.448], [-3.106, 3.089, -0.448], [0.0, 0.014, -0.448], [-3.106, 8.062, -0.448], [-1.553, 2.501, 0.448], [1.553, 5.576, 0.448], [-1.553, 7.475, 0.448], [-1.553, 5.576, 0.448], [1.553, 2.501, 0.448], [-4.659, 5.576, 0.448], [1.553, 4.988, 2.242], [1.553, 3.089, 2.242], [-1.553, 4.988, 2.242], [-1.553, 3.089, 2.242], [-4.659, 4.988, 2.242], [-1.553, 8.062, 2.242], [0.0, 2.501, 3.138], [0.0, 0.602, 3.138], [-3.106, 2.501, 3.138], [0.0, 5.576, 3.138], [-3.106, 7.475, 3.138], [-3.106, 5.576, 3.138], [0.0, 0.014, 4.931], [-3.106, 8.062, 4.931], [0.0, 4.988, 4.931], [0.0, 3.089, 4.931], [-3.106, 4.988, 4.931], [-3.106, 3.089, 4.931], [1.553, 2.498, 5.818], [-4.662, 5.576, 5.859], [-1.545, 2.494, 5.8], [1.561, 5.571, 5.842], [-1.56, 7.476, 5.803], [-1.559, 5.579, 5.832], [-1.57, 4.981, 7.594], [1.575, 4.972, 7.608], [-4.661, 4.99, 7.642], [-1.571, 8.067, 7.62], [-1.528, 3.082, 7.615], [1.549, 3.078, 7.662], [0.004, 7.467, 8.41], [0.0, 5.569, 8.456], [0.0, 2.456, 8.511], [-3.106, 7.473, 8.514], [-3.105, 5.587, 8.565], [-0.0, 0.568, 8.609], [0.021, 4.948, 10.174], [-3.09, 3.114, 10.184], [-3.091, 4.996, 10.352], [-0.006, 3.05, 10.412], [-3.13, 9.954, 10.439], [-3.095, 8.042, 10.434], [-1.461, 7.408, 11.022], [-1.63, 2.404, 11.095], [-1.476, 5.573, 11.182], [1.455, 5.53, 11.23], [-4.65, 7.407, 11.259], [-4.643, 5.529, 11.382], [-0.199, 5.153, 13.001], [-2.684, 2.934, 13.285], [-4.453, 5.111, 13.656], [1.506, 3.037, 13.794], [-2.068, 6.034, 14.895], [-5.28, 4.894, 16.594], [-3.685, 7.363, 16.715], [-2.108, 2.375, 16.804], [-0.625, 4.888, 16.998], [-3.713, 3.591, 18.767], [-0.56, 1.177, 18.799], [1.036, 3.626, 18.815], [-2.227, 6.14, 18.834], [-3.71, 7.401, 20.879], [-0.568, 4.871, 20.774], [-2.155, 2.406, 20.918], [-5.222, 4.868, 20.886], [-0.452, 1.175, 23.025], [-3.879, 3.555, 23.104], [-2.175, 6.015, 22.82], [0.962, 3.749, 22.975]]}, "structure_relaxed_in_r2scan": {"lattice_angstrom": [[3.106, 4.974, 0.0], [-6.212, 4.974, 0.0], [-0.984, -1.305, 41.187]], "species": ["Se", "Se", "Y", "Se", "Se", "Y", "Se", "Y", "N", "N", "Al", "Al", "N", "Al", "Al", "N", "Al", "N", "N", "Al", "N", "N", "Al", "Al", "Al", "N", "N", "N", "N", "Al", "Al", "Al", "Al", "N", "Al", "N", "Al", "N", "Al", "N", "Al", "N", "Al", "N", "Al", "N", "Al", "N", "Al", "N", "Al", "N", "Al", "N", "Al", "N", "Al", "N", "Al", "N", "Al", "N", "Al", "N", "Al", "N", "Al", "N", "Al", "N", "Al", "N", "Al", "N", "Al", "N", "Al", "N", "Al", "N", "Al", "N", "Al", "N", "Al", "N", "Al", "N", "Al", "N", "Al", "N", "Al", "Al", "Al", "N", "N", "N", "Al", "N", "Al", "Al", "N", "N", "Al", "N", "Al", "N", "Al", "N", "Al", "Al", "N", "N", "Al", "N", "Y", "Se", "Y", "Se", "Se", "Se", "Y", "Se", "Y", "Y", "Y", "Se", "Se", "Y", "Y", "Se", "Se", "Y", "Y", "Se", "Se"], "cartesian_positions_angstrom": [[-4.024, 6.521, -16.304], [-1.229, 3.532, -16.305], [0.059, 6.148, -16.256], [-0.925, 7.946, -14.46], [0.44, 4.902, -13.581], [-3.523, 7.922, -13.687], [-5.643, 5.787, -13.424], [-1.516, 2.758, -13.156], [-3.153, 8.086, -11.324], [-3.017, 3.104, -11.205], [-6.186, 4.997, -11.194], [0.025, 4.911, -11.141], [-0.096, 3.083, -11.106], [-3.106, 4.921, -11.049], [-1.557, 7.516, -10.456], [-1.537, 5.62, -10.357], [1.524, 2.516, -10.381], [1.56, 5.574, -10.302], [-4.646, 5.576, -10.278], [-1.565, 2.498, -10.194], [-1.558, 8.05, -8.57], [1.555, 3.078, -8.535], [1.56, 4.965, -8.508], [-1.544, 5.008, -8.512], [-4.663, 4.975, -8.496], [-1.561, 3.111, -8.442], [-3.103, 5.573, -7.623], [0.007, 5.58, -7.624], [-0.0, 0.6, -7.614], [-3.104, 7.474, -7.648], [-0.022, 7.483, -7.618], [0.012, 2.503, -7.612], [-3.104, 4.99, -5.828], [-3.114, 3.09, -5.821], [-0.0, 0.009, -5.825], [-3.104, 8.058, -5.838], [0.0, 4.988, -5.829], [0.005, 3.091, -5.819], [-1.553, 7.475, -4.931], [-1.553, 5.576, -4.931], [1.553, 2.501, -4.931], [-4.659, 5.576, -4.931], [-1.553, 2.501, -4.931], [1.553, 5.576, -4.931], [-1.553, 4.988, -3.138], [-1.553, 3.089, -3.138], [-4.659, 4.988, -3.138], [-1.553, 8.062, -3.138], [1.553, 4.988, -3.138], [1.553, 3.089, -3.138], [-3.106, 2.501, -2.242], [0.0, 5.576, -2.242], [-3.106, 7.475, -2.242], [-3.106, 5.576, -2.242], [0.0, 2.501, -2.242], [0.0, 0.602, -2.242], [0.0, 4.988, -0.448], [0.0, 3.089, -0.448], [-3.106, 4.988, -0.448], [-3.106, 3.089, -0.448], [0.0, 0.014, -0.448], [-3.106, 8.062, -0.448], [-1.553, 2.501, 0.448], [1.553, 5.576, 0.448], [-1.553, 7.475, 0.448], [-1.553, 5.576, 0.448], [1.553, 2.501, 0.448], [-4.659, 5.576, 0.448], [1.553, 4.988, 2.242], [1.553, 3.089, 2.242], [-1.553, 4.988, 2.242], [-1.553, 3.089, 2.242], [-4.659, 4.988, 2.242], [-1.553, 8.062, 2.242], [0.0, 2.501, 3.138], [0.0, 0.602, 3.138], [-3.106, 2.501, 3.138], [0.0, 5.576, 3.138], [-3.106, 7.475, 3.138], [-3.106, 5.576, 3.138], [0.0, 0.014, 4.931], [-3.106, 8.062, 4.931], [0.0, 4.988, 4.931], [0.0, 3.089, 4.931], [-3.106, 4.988, 4.931], [-3.106, 3.089, 4.931], [1.553, 2.501, 5.837], [-4.66, 5.576, 5.841], [-1.546, 2.497, 5.819], [1.56, 5.572, 5.827], [-1.56, 7.477, 5.821], [-1.558, 5.579, 5.819], [-1.572, 4.989, 7.605], [1.574, 4.982, 7.617], [-4.66, 4.997, 7.648], [-1.572, 8.07, 7.609], [-1.534, 3.085, 7.608], [1.549, 3.082, 7.646], [-0.003, 7.481, 8.446], [-0.001, 5.579, 8.438], [-0.001, 2.475, 8.538], [-3.107, 7.484, 8.54], [-3.105, 5.592, 8.54], [0.002, 0.582, 8.574], [0.018, 4.979, 10.188], [-3.104, 3.136, 10.191], [-3.09, 5.02, 10.368], [-0.008, 3.072, 10.372], [-3.127, 9.969, 10.436], [-3.107, 8.056, 10.379], [-1.481, 7.461, 11.096], [-1.631, 2.431, 11.11], [-1.472, 5.61, 11.156], [1.467, 5.561, 11.182], [-4.654, 7.431, 11.271], [-4.644, 5.551, 11.332], [-0.222, 5.189, 13.038], [-2.542, 2.968, 13.302], [-4.449, 5.098, 13.684], [1.526, 3.07, 13.689], [-2.091, 6.119, 14.83], [-5.299, 4.9, 16.541], [-3.667, 7.341, 16.771], [-2.153, 2.372, 16.8], [-0.696, 4.891, 16.927], [-3.77, 3.625, 18.752], [-0.574, 1.167, 18.77], [0.966, 3.657, 18.753], [-2.21, 6.121, 18.817], [-3.742, 7.406, 20.775], [-0.582, 4.879, 20.781], [-2.182, 2.422, 20.871], [-5.265, 4.875, 20.855], [-0.473, 1.202, 22.959], [-3.888, 3.573, 22.985], [-2.221, 6.052, 22.79], [0.966, 3.748, 22.953]]}}], "notes_on_the_results": {"notes": ["the search could add or remove atoms at the chemical potentials given, as if from a reservoir, and the interface energy includes what that gained; had the two crystals been their only source, with pure elements left over, the same cells would give 2.54 J/m², or less if those elements reacted in turn"]}, "run_times": ["structure search with the learned potential PET-MAD (137 atoms): 673 s on 16 vCPUs (AMD EPYC).", "r²SCAN relaxation in our DFT code (137 atoms): 201 s on 16 vCPUs (AMD EPYC).", "r²SCAN single point in our DFT code (137 atoms): 475 s on 16 vCPUs (AMD EPYC)."]}